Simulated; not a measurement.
{"formula": "FeTe2", "space_group": "Pnnm", "property": "the gap in a hybrid made for molecules, with unscreened exchange at long range", "method": {"name": "a long-range corrected hybrid, starting from the crystal as relaxed in r²SCAN", "program": "dft", "settings": {"hybrid": "LC-wPBE"}, "run_in": "LC-ωPBE", "as_run": ["The DFT code calculated the crystal as relaxed in r²SCAN, with no atom moved, in LC-ωPBE, which has no exact exchange at short range and 100% at long range, on PBE."], "in_general": "CAM-B3LYP (Yanai et al., 2004) and LC-ωPBE (Vydrov and Scuseria, 2006) lack a crystal's screening. Spin–orbit coupling and zero-point motion are left out. Allowing for those, in our tests CAM-B3LYP's gaps were 1 to 3 eV too wide in semiconductors and main-group oxides, and LC-ωPBE's 4 to 5, reaching 5 and 7 with partly filled d shells. CAM-B3LYP was within about 1 eV in alkali halides and alkaline-earth fluorides. The DFT code gives the levels and the moments. Our own scripts find the band edges, taking levels between the k-mesh's points from a like hybrid of shorter range.", "caveats": ["If this gap lies between the filled and the empty d levels of Fe, a hybrid may overstate it, since in pyrite HSE06 sets such levels over 1 eV farther apart than GW does (Zhang and Jiang, 2021, Front. Chem. 9, 747972).", "Spin–orbit coupling, which is left out, may narrow this gap. In our tests on 257 tellurides, pooled over methods from PBE and r²SCAN to hybrids and G₀W₀, it took 0.2 eV off the gap in the median, and up to 0.6."]}, "notes": ["The DFT code calculated the crystal as relaxed in r²SCAN, with no atom moved, in LC-ωPBE, which has no exact exchange at short range and 100% at long range, on PBE."], "values": {"band_gap_by_LC-ωPBE_in_eV": 5.27}, "structure": {"cell": {"a": 5.246, "b": 6.246, "c": 3.88}, "sites": [["Fe", "2a", 0, 0, 0], ["Te", "4g", 0.2241, 0.363, 0]], "relaxed_in": "r²SCAN", "starting_structure": "a calculated one from the Materials Project"}, "notes_on_the_results": {"notes": ["Band gap (LC-ωPBE): 5.27 eV, indirect, from a point near k = (0.29, 0, 0) to a point near k = (0, 0.4, 0). The least direct gap is 5.73 eV, at a point near k = (0.2, 0, 0). If this gap lies between the filled and the empty d levels of Fe, a hybrid may overstate it, since in pyrite HSE06 sets such levels over 1 eV farther apart than GW does (Zhang and Jiang, 2021, Front. Chem. 9, 747972). Spin–orbit coupling, which is left out, may narrow this gap. In our tests on 257 tellurides, pooled over methods from PBE and r²SCAN to hybrids and G₀W₀, it took 0.2 eV off the gap in the median, and up to 0.6. r²SCAN's own gap is 0.43 eV, from a point near k = (0.29, 0, 0) to the zone-boundary point k = (0, 0.5, 0.5), and its least direct gap is 0.90 eV. Here k is in the reciprocal axes of the conventional cell."]}, "run_times": {"this_calculation": ["LC-ωPBE single point (6 atoms, 175 k-points): 50 s on 16 vCPUs (Intel Xeon).", "The DFT code, double-range-separated hybrid single point with band energies (6 atoms, 175 k-points, bands at 12 k-points): 6.5 min on 16 vCPUs (Intel Xeon).", "Together these used 2.0 vCPU-hours."]}}